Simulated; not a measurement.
{"formula": "Mg8In5Ga", "space_group": "I-4", "property": "Bader charges", "method": {"name": "r²SCAN, with Bader's analysis of the density", "program": "our DFT code", "known_error": "In our tests on over 100 crystals, our DFT code's and VASP's mean charges of an element differed by 0.01 e in the median, and by about 0.3 e at most, in perchlorates, where our DFT code's match a calculation with all the electrons."}, "notes": ["Sites are numbered by element in the order of the structure's list, and are given only where an element's atoms differ by 0.05 e or more.", "A Bader charge is not an oxidation state: in a salt it's usually smaller, and in an alloy it also counts how the atoms share the space.", "Our own script averages the atoms' charges, and gives any maximum of the density on a bond between two like atoms of a non-metal or metalloid to those atoms.", "Electrons between the atoms, as in an electride, count as an atom's unless the density has a maximum there."], "structure": {"cell": {"a": 8.581, "c": 8.877}, "sites": [["Mg", "8g", 0.0626, 0.3275, 0.9182], ["Mg", "8g", 0.0902, 0.1951, 0.2516], ["In", "2a", 0, 0, 0], ["In", "8g", 0.1021, 0.2138, 0.5855], ["Ga", "2c", 0, 0.5, 0.25]], "relaxed_in": "r²SCAN", "starting_structure": "a calculated one from the Alexandria database"}, "values": {"mean_charges_e": {"Mg": 1.39, "In": -1.86, "Ga": -1.79}, "charges_of_unlike_sites_e": {"In1": -2.67, "In2": -1.66}, "mean_basin_volumes_Å3": {"Mg": 8.8, "In": 43.4, "Ga": 39.2}}, "ground_state": {"method": "r²SCAN", "program": "our DFT code", "energy_above_hull_meV_per_atom": 103, "magnetic_order": "none"}, "run_times": {"this_property": ["Our DFT code, r²SCAN single point with Bader charges (14 atoms, 256 k-points): 13 s on 16 vCPUs (Intel Xeon)."]}}